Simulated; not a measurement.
{"film": "amorphous In₂O₃", "defect": "one added H", "method": "Plane-wave PAW DFT in VASP 6.6.1, with the potentials In_d, Ga_d_GW, Zn, O and H, at 450 eV, in a periodic amorphous cell of about 72 metal atoms, made self-consistent at the one k-point (¼, ¼, ¼). Each run begins with a rough one in PBEsol, which in a charged cell gives a BRMIX warning, as it starts from neutral atoms. Every run is a single point at a structure that r²SCAN relaxed in our DFT code, in a cell that a learned potential had quenched. A defect's structure is a minimum from a search about one site. It needn't be the lowest there, nor its charge the stable one. The cell has one defect for about 100 O, and a uniform background cancels any charge. Its O are matched to the perfect film's by the least movement, which also names any vacant site, and a distance from the defect is from the nearest of that site and its H. r²SCAN and LAK are meta-GGAs, and HSE06 is a screened hybrid. A shift is a core electron's binding energy, as XPS sees it, less its element's mean in the perfect cell. An initial-state shift has no hole, and is that of the depth of r²SCAN's 1s level, for the metals too. A shift with the hole comes from the cost in total energy of taking an electron from one atom's O 1s, In 3d, Ga 2p or Zn 2p shell and out of the cell, while the valence electrons relax, without spin, and the atoms and the other core electrons are held. That cost less the 1s level's depth is set against its mean over eight O, or two atoms of that metal, drawn at random from the perfect cell, and the difference is added to the initial-state shift. A defect's cell is aligned with the perfect one on the levels of the half of the atoms that lie furthest from the defect. The atoms described are any hydroxyl's O, the nearest metal to any H on metal and, where electrons are trapped, the nearby metal or pair of metals whose spheres gain most s electrons in r²SCAN. Beside an H, those must also match the metals that hold the electrons in our DFT code. If that leaves no O or no metal, the most changed one is added, which is that within 4 Å whose 1s level the defect moves most, up or down. In, Ga and Zn count as bonded to O within 2.65, 2.35 and 2.5 Å, and to H within 2.45, 2.2 and 2.25, and H to O within 1.3.", "film's_making": "The film is modelled by 7 cubic, periodic and stoichiometric cells of 180 atoms, with no surface and no hydrogen of their own. A learned potential cooled each from a melt, at 30 K/ps from 1,900 to 700 K, at no pressure. Most compositions were cooled more slowly, but those like this one then tend to crystallise. 5 more of this film's cells were dropped for beginning to crystallise. r²SCAN relaxed the cells to zero pressure, though a cube keeps a shear stress of about 1 GPa, and aged them: it put a vacancy (neutral, and +2) or a proton at each O, or a hydride beside each metal atom, relaxed, undid that and relaxed again, and kept any form that was over 0.04 eV lower with no O–O or metal–metal bond. A wider search can still find lower ones. A sputtered or ALD film isn't made so, and its structure may differ.", "known_errors": "An initial-state shift can have the wrong sign beside a defect: in our first 450 or so defects, r²SCAN's hole added 0.4 to 1.0 eV at a hydroxyl, and took 0.3 to 1.0 eV from a metal with trapped electrons, 0.2 ± 0.1 from a hydride's metal and 0.1 ± 0.2 from an O beside a vacancy. Beside a charged defect that was alone, with no free carriers, the shifts would be roughly 0.2 eV higher for each positive charge and lower for each negative one, which can be 100% of them, and that isn't added. The few drawn atoms leave the zero of the shifts with a hole unsure by about 0.04 eV, or 8% of a shift of 0.5 eV. In five defects' cells, a cutoff of 600 eV or four k-points moved r²SCAN's shifts by at most 0.01 eV, or 2% of their mean size. Between gases, such shifts were within about 5% of those of PySCF with all electrons, though each metal had only two or three gases. No larger cell was tried, and no second code has repeated a film.", "lab_check": "Against hydroxyls' measured O 1s shifts in eight crystalline hydroxides and oxyhydroxides, r²SCAN's were 14% (0.16 eV) off on average, mostly too small, which passes our bar of 25%. LAK's and HSE06's were 12% off. In amorphous InGaZnO₄, ZnGa₂O₄ and ZnAl₂O₄, seven separations of O 1s from a metal's line, less the same in that metal's own oxide, were 92% (0.23 eV) off in r²SCAN, which misses that bar, though the sources themselves scatter by 0.1 to 0.3 eV. The shifts of metal–metal bonds in GaSe and InSe had the right sign and were 33% too small, but are too few for a test. No shift at a vacancy or a hydride was checked.", "series": "XPS shifts: added H atoms in amorphous In₂O₃", "cell": {"name": "cell 4, site 148", "atoms_with_no_defect": "In72 O108", "side_Å": 13.44, "film's_density_g/cm³": 6.77}, "charge": "−1", "hydrogen_is": "H on metal", "atoms_within_4_Å_of_the_defect_or_described_below,_by_their_numbers_in_this_cell,_xyz_in_Å": "H 180: 0.00 0.00 0.00; In 55: 0.26 1.61 -0.84; In 50: -0.73 0.32 1.85; In 61: -0.12 -2.17 -0.12; O 73: -1.90 -1.20 0.72; O 79: 0.81 -1.53 1.62; O 141: 1.52 0.04 -2.11; O 146: 2.16 1.39 0.46; O 165: -0.67 2.32 1.15; O 152: -1.70 1.29 -1.66; O 164: -1.01 -1.78 -1.97; In 20: -2.65 -0.55 -1.31; In 36: 2.51 -0.02 2.24; O 148: 1.03 1.17 3.01; In 40: 3.26 0.14 -0.96; O 95: 3.42 -1.19 0.68; In 17: 0.43 -1.40 -3.39; O 126: 1.58 -3.27 -0.74; In 5: 1.37 2.96 1.77; O 105: 0.46 2.71 -2.64; O 142: -1.09 -0.88 3.56; O 173: -2.97 1.07 2.32", "about_this_form": ["This form came from a search for H on metal, which usually isn't the lowest at this charge: in r²SCAN a hydroxyl beside a metal–metal bond is often lower.", "The film doesn't go back once this defect is undone, so its changes include a lasting rearrangement."], "atoms": [{"line": "O 1s of atom 165", "is": "the most changed O within 4 Å", "neighbours_(and_how_many_O_each_metal_has)": "In at 2.12 Å (6 O), In at 2.19 Å (6 O), In at 2.22 Å (6 O), In at 2.30 Å (6 O)", "from_the_defect_Å": 2.67, "in_the_perfect_film": "In at 2.07 Å (6 O), In at 2.24 Å (6 O), In at 2.25 Å (6 O), In at 2.28 Å (6 O)", "moved_from_there_Å": 0.11, "initial-state_shift_in_r²SCAN_eV": -0.05, "of_which_the_change_from_the_perfect_film_eV": -0.35, "shift_with_the_hole_eV": {"r²SCAN": -0.17, "LAK": -0.16, "HSE06": -0.18}}, {"line": "In 3d of atom 55", "is": "the nearest metal to an H on metal", "neighbours": "O at 2.12, 2.15, 2.30, 2.31, 2.39 and 2.58 Å; H at 1.84 Å; nearest metal In at 3.14 Å", "from_the_defect_Å": 1.84, "in_the_perfect_film": "O at 2.11, 2.15, 2.22, 2.23, 2.24 and 2.52 Å; nearest metal In at 3.13 Å", "moved_from_there_Å": 0.02, "initial-state_shift_in_r²SCAN_eV": 0.29, "of_which_the_change_from_the_perfect_film_eV": -0.25, "shift_with_the_hole_eV": {"r²SCAN": 0.09, "LAK": 0.1, "HSE06": 0.07}}], "other_atoms_within_4_Å": {"columns": "the atom (and its neighbours), its distance from the defect in Å, its initial-state shift in r²SCAN, and the change in that from the perfect film, in eV", "rows": ["In 50 (6 O and 1 H, was 6 O) 2.02 0.33 0.07", "In 61 (5 O and 1 H, was 6 O) 2.18 -0.06 0.06", "O 73 (In4) 2.36 0.08 -0.20", "O 79 (In5, was In4) 2.38 -0.13 -0.07", "O 141 (In4) 2.60 -0.13 -0.12", "O 146 (In4) 2.61 -0.34 -0.17", "O 152 (In3) 2.70 -0.38 -0.31", "O 164 (In4) 2.84 0.07 0.15", "In 20 (6 O) 3.01 -0.25 0.01", "In 36 (6 O) 3.36 -0.14 0.07", "O 148 (In4) 3.39 -0.01 0.02", "In 40 (6 O) 3.40 -0.26 -0.09", "O 95 (In4) 3.69 0.11 -0.02", "In 17 (5 O) 3.69 -0.04 0.06", "O 126 (In4) 3.71 0.19 -0.02", "In 5 (6 O) 3.71 -0.35 -0.09", "O 105 (In4) 3.81 0.29 -0.23", "O 142 (In4) 3.83 0.14 -0.06", "O 173 (In4) 3.92 0.05 0.00"]}, "initial-state_shifts_in_r²SCAN_of_the_cell's_108_O": {"mean_change_from_the_perfect_film_of_the_13_within_4_Å_eV": -0.11, "greatest_eV": {"here": 0.62, "at_the_same_sites_in_the_perfect_film": 0.6}, "number_over_+0.8_eV": {"here": 0, "at_the_same_sites_in_the_perfect_film": 0}}, "rough_addition_to_the_shifts_beside_the_defect_if_it_were_alone,_with_no_background_or_free_carriers,_as_a_point_charge_in_the_film's_calculated_static_permittivity_eV": -0.16, "mean_seconds_for_one_hole_on_16_vCPUs,_with_the_last_two_starting_from_r²SCAN's_orbitals": {"the start in PBEsol": 220, "r²SCAN": 330, "LAK": 506, "HSE06": 2190}, "run_times": ["r²SCAN ground state, with core levels and field gradients, in VASP, 2 runs (180 to 181 atoms): 721 to 748 s each on 16 vCPUs (AMD EPYC, Intel Xeon).", "single points with a core hole in r²SCAN, then LAK, then HSE06, in VASP, 2 runs (181 atoms): 2,866 to 3,631 s each on 16 vCPUs (Intel Xeon).", "LAK ground state, with core levels and field gradients, in VASP (181 atoms): 437 s on 16 vCPUs (AMD EPYC).", "HSE06 ground state, with core levels and field gradients, in VASP (181 atoms): 2,626 s on 16 vCPUs (Intel Xeon)."]}